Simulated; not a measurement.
{"formula": "Bi2(SO4)3", "space_group": "R-3", "property": "surface energy and band edges", "of": {"face": "(0 1 -1 2)", "termination": "O, with O at 0.21 Å, O at 0.78 Å, O at 1.00 Å and 2 S at 1.27 Å beneath it as cut"}, "method": {"name": "r²SCAN on a slab, with HSE06 for the band edges that are marked so", "program": "dft", "known_error": "In our tests on ten faces, ionisation energies were on average 0.4 eV off in HSE06 and 0.8 in r²SCAN, and up to 1.1 and 1.7 too low (MgO), and seven faces' affinities 0.3 and 0.4 eV off on average, and up to 0.9 and 1.2; the surface energy is untested."}, "notes": ["The band edges are the crystal's own, and leave out the face's states in the gap.", "The cut breaks 4.6 Bi–O (2.35 to 2.39 Å) bonds per nm², for the two new faces together.", "The slab is bare and stoichiometric. A learned potential (PET-OMat) chose its cut and starting positions, from which r²SCAN relaxed it, with its middle held. A reconstruction may have been missed.", "The remaining notes are on the crystal's structure and ground state.", "With spin–orbit coupling a gap in r²SCAN is usually too narrow, so it needn't be nearer the real one than the gap without."], "structure": {"cell": {"a": 9.114, "c": 24.011}, "sites": [["Bi", "6c", 0, 0, 0.1417], ["Bi", "6c", 0, 0, 0.3501], ["S", "18f", 0.0068, 0.2849, 0.7489], ["O", "18f", 0.006, 0.787, 0.1949], ["O", "18f", 0.0263, 0.2213, 0.0848], ["O", "18f", 0.0662, 0.4971, 0.0619], ["O", "18f", 0.091, 0.2215, 0.7105]], "relaxed_in": "r²SCAN", "starting_structure": "a calculated one from the Alexandria database", "slab": {"atoms": 102, "thickness_A": 19.8, "surface_cell": {"a": 9.11, "b": 9.58, "gamma": 90.0}}}, "values": {"surface_energy_J_per_m2": 0.2, "ionisation_energy_eV": 7.95, "electron_affinity_eV": 2.9, "ionisation_energy_hse06_eV": 8.65, "electron_affinity_hse06_eV": 2.67, "gap_at_face_eV": 4.37, "empty_surface_states_below_conduction_bottom_eV": 0.68, "tensile_surface_stress_averaged_over_directions_N_per_m": 0.3, "outer_atoms_move_out_from_slab_middle_A": {"O": -0.34}}, "ground_state": {"method": "r²SCAN", "program": "dft", "energy_above_hull_meV_per_atom": 25, "magnetic_order": "none"}, "notes_on_the_results": {"notes": ["The values leave out spin–orbit coupling, which takes the crystal's gap from 5.05 to 3.77 eV, and can move both band edges.", "The remaining notes are on the crystal's structure and ground state.", "The crystal lies 25 meV per atom above another structure of this formula, one from the Materials Project in space group C2/c.", "Without spin–orbit coupling, a wide gap in r²SCAN of an oxide of Bi is typically within about 10% of the measured edge of absorption."]}, "run_times": {"this_property": ["The learned potential PET-OMat, first guess at the structure, which DFT may not use (34 atoms): 15 s on 4 vCPUs (AMD EPYC).", "The learned potential PET-OMat, screening and relaxations of candidate slabs, 4 runs: from 3.5 min (at most 128 atoms, 1 face) to 11 min (at most 128 atoms, 9 faces) on 16 vCPUs (AMD EPYC), summing to 31 min.", "r²SCAN relaxation in a fixed cell, 7 runs (4 k-points, cell with vacuum): from 27 s (68 atoms, 8 steps) to 2.4 min (102 atoms, 16 steps) on 16 vCPUs (AMD EPYC), summing to 6.3 min.", "r²SCAN single point, 12 runs: from 12 s (68 atoms, 4 k-points, cell with vacuum) to 54 s (102 atoms, 9 k-points, cell with vacuum) on 16 vCPUs (AMD EPYC), summing to 5.0 min.", "r²SCAN single point (34 atoms, 3×3×3 k-mesh): 17 s on 4 vCPUs (AMD EPYC).", "r²SCAN single point with band energies, 3 runs (102 atoms, 9 k-points, cell with vacuum): from 43 s (bands at 6 k-points) to 80 s (bands at 14 k-points) on 16 vCPUs (AMD EPYC), summing to 2.9 min.", "r²SCAN single point with band energies, 2 runs (34 atoms, bands at 1 k-point): 14 s (2×2×2 k-mesh) and 15 s (16 k-points) on 4 vCPUs (AMD EPYC).", "HSE06 single point with band energies (34 atoms, 2×2×2 k-mesh, bands at 1 k-point): 26 s on 16 vCPUs (AMD EPYC).", "HSE06 single point, 3 runs (68 atoms, 4 k-points, cell with vacuum): 55 s to 1.7 min each on 16 vCPUs (AMD EPYC), summing to 3.6 min.", "Together these used 13 vCPU-hours.", "These runs were for 4 cuts of its faces together."]}}